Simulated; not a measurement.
{"formula": "Y6AgGa2", "space_group": "Immm", "property": "optical response and colour of a metal", "method": {"name": "r²SCAN", "program": "dft", "known_error": "In our tests on 21 metals, its reflectance near 633 nm missed the measured one by 4 percentage points in the median, but by 19 to 28 in copper, TiN and AuAl₂, and in an earlier test by 38 in VN."}, "notes": ["The spectrum is that of independent particles, without local fields or spin–orbit coupling. The free electrons' damping isn't calculated, but taken as 0.1 eV. The transitions between bands are smeared by 0.1 eV, and their lifetimes, which would smooth peaks and dips, are left out.", "A reflectance is a flat surface's at normal incidence, and the colour is that of its mirror reflection in daylight. They and ε are means over polarisations. The film is free-standing and has that mean ε, and the sunlight is AM1.5G. The sphere is far smaller than the wavelength, and a value for a range is a mean over photon energy.", "The lowest plasmon is taken as the first energy at which ε₁ rises through zero with an ε₂ under 2, or under 5 if that zero is sharp. The strongest peak of energy loss can lie far higher. Over 8 eV ε₁ often grazes zero, so the plasmon can be many eV wide, and another zero could have counted. Its energy hasn't been tested against measurement."], "values": {"unscreened_plasma_energy_of_free_electrons_eV": 1.31, "least_unscreened_plasma_energy_over_polarisations_eV": 1.04, "polarisation_of_plasmon_and_onset": "along c", "lowest_plasmon_eV": 12.52, "interband_onset_eV": null, "reflectance_percent": {"450 nm": 48, "550 nm": 52, "633 nm": 51, "650 nm": 51}, "permittivity_at_633_nm": {"ε1": -0.92, "ε2": 15}, "interband_ε2": {"0.5 eV": 44, "0.75 eV": 48, "1 eV": 39, "1.25 eV": 29, "1.5 eV": 23, "2 eV": 15, "3 eV": 7.4, "5 eV": 6.4}, "plasmonic_quality_−ε1/ε2_at_633_nm": 0.06, "colour_CIELAB": {"L*": 77, "a*": -1, "b*": 4, "C*": 4}, "sunlight_absorbed_by_an_opaque_piece_percent": 45, "daylight_through_a_10_nm_film_percent": 32, "width_of_hyperbolic_range_eV": 0.0, "absorption_of_a_small_sphere_in_water_um2_per_um3": {"400 to 700 nm": 24, "700 to 1350 nm": 5.8}, "mean_interband_ε2_from_800_to_2500_nm": 37}, "structure": {"cell": {"a": 9.648, "b": 9.7, "c": 10.427}, "sites": [["Y", "8l", 0, 0.299, 0.3236], ["Y", "8m", 0.1948, 0, 0.2477], ["Y", "8n", 0.1795, 0.2743, 0], ["Ag", "2a", 0, 0, 0], ["Ag", "2c", 0.5, 0.5, 0], ["Ga", "4e", 0.3546, 0, 0], ["Ga", "4j", 0.5, 0, 0.3798]], "relaxed_in": "r²SCAN", "starting_structure": "a calculated one from the Alexandria database"}, "ground_state": {"method": "r²SCAN", "program": "dft", "energy_above_hull_meV_per_atom": 22, "magnetic_order": "none"}, "notes_on_the_results": {"notes": ["The free electrons' plasma energy is 1.31 eV (1.1 along a, 1.0 along b and 1.7 along c). The plasmon is given for light polarised along c, where the crystal conducts best. That polarisation's ε₁ first rises through zero at 0.20 eV, but with an ε₂ of 89 that is too damped to count as a plasmon. The lowest zero that is sharp, or has little loss, is the plasmon at 12.52 eV.", "Up to 8 eV, the mean ε₂ of the transitions between bands has a local peak of 8.0 at 5.6 eV. For light polarised along c, the ε₂ of the transitions between bands is already over 1 at 0.3 eV, the lowest energy that is looked at, so no onset is given. A clear window, in which it stays under 1 just above the plasmon, is looked for only where the plasmon lies under 5 eV.", "At 633 nm, by axis, ε is 0.09 + 16i along a, 2.8 + 14i along b and −5.7 + 15i along c. Depending on the polarisation, it reflects 50% along a, 44% along b and 58% along c, a contrast of 13 points by the unrounded values.", "The absorption of a small sphere of it in water has no strong, clear peak between 0.5 and 5 eV. The sphere's plasmon needs ε₁ near −3.5 and a small ε₂.", "From 3.03 eV to 4.05 eV, ε₁ is negative for one polarisation and positive for another, and that is the widest of several such stretches. But to count as hyperbolic it has to be larger in size than ε₂ in both, and no such range is 0.05 eV wide. Within that stretch it comes nearest at 3.28 eV, where ε is −0.72 + 6.8i along a, 0.47 + 8.8i along b and −0.11 + 6.5i along c."]}, "run_times": {"this_property": ["r²SCAN single point with independent-particle optics (18 atoms, 5×5×5 k-mesh, 305 bands, k·p interpolation between the k-points): 81 s on 16 vCPUs (AMD EPYC)."]}}